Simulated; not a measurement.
{"formula": "CsSm(CO3)2", "space_group": "C2/c", "property": "point defect", "of": {"defect": "Mg on Sm's site"}, "method": {"name": "HSE06 supercell at one k-point, with the atoms held where r²SCAN left them after a search in PBEsol, and corrected for its size", "program": "VASP 6.6.1, with our DFT code for the band gap and the permittivities, and pydefect 0.10.1 for the correction", "known_error": "Only two deep acceptors' levels were checked, which were 0.06 and 0.13 eV deeper than measured; it binds localised holes less deeply than our study in r²SCAN, by up to 2 eV in the widest gaps."}, "notes": ["Charges from +1 to −1 were calculated, in a supercell of 80 atoms whose images lie 9.5 Å apart. There, at one mean-value k-point, away from Γ, VASP relaxed nine defect structures with PBEsol, and then, with r²SCAN, the best at each charge that the defect held. A relaxation stops, often at its first step in the second functional, once it is predicted to gain under 4 meV more in the first or 8 meV in the second, and that gain is counted. One that runs out of steps may have up to 50 meV left. The size correction (after Kumagai and Oba) uses a static permittivity of 7.7 to 8.0 by axis.", "Only the nearest neighbours are listed, so longer bonds may be left out.", "The remaining notes are on the crystal's structure and ground state.", "Sm is calculated as trivalent, with its 4f electrons held in the core, so their moment and levels are left out. Its PAW file is pslibrary's, regenerated with an added f projector that was set by agreement with VASP.", "Sm's empty 4f level may really lie below the conduction band, and narrow the gap.", "The gap in r²SCAN is usually too narrow, unless a real 4f level lies inside it."], "caution": "Some of these results are doubtful; see the notes after them.", "values": {"host_band_gap_eV": 6.05, "stable_charges": [0, -1], "further_charges_may_be_stable": true, "transition_levels": [{"charges": "0/-1", "above_valence_band_eV": 0.95, "below_conduction_band_eV": 5.1}]}, "structure": {"cell": {"a": 9.132, "b": 9.396, "c": 7.411, "beta": 111.13}, "sites": [["Cs", "4e", 0, 0.1, 0.25], ["Sm", "4e", 0, 0.5951, 0.25], ["C", "8f", 0.2207, 0.3739, 0.2401], ["O", "8f", 0.0855, 0.3811, 0.0971], ["O", "8f", 0.1779, 0.2202, 0.753], ["O", "8f", 0.2438, 0.4671, 0.3742]], "relaxed_in": "r²SCAN", "starting_structure": "a calculated one from the Alexandria database"}, "ground_state": {"method": "r²SCAN", "program": "our DFT code", "energy_above_hull_meV_per_atom": 13, "magnetic_order_without_4f_moments": "none"}, "notes_on_the_results": {"notes": ["VASP then ran HSE06 on two of the defect's structures and on the perfect cell, with the atoms held. Those are the states that were stable in r²SCAN or might become so, and the hybrid hasn't tested any other charge. The valence-band top is the perfect cell's highest level, moved by r²SCAN's step from its k-point to the true top, and the gap of 6.0 eV is HSE06's by our DFT code. The 4f electrons of Sm are held in the core, so any band edge, level or trapping that they would bring is left out.", "As the Fermi level rises through the gap, the defect's charge goes from 0 to −1. (0/−1) lies 0.95 eV above the valence-band top and 5.10 eV below the conduction-band bottom. No positive state was found to be stable in the gap (but no starting structure put a second hole into the first one's distortion).", "Counting from the valence-band top, the study from r²SCAN's energies, in the same gap, has (0/−1) at 1.98 eV. That study's energy at a charge of 0 isn't plain r²SCAN's, whose self-interaction tends to spread a carrier. The trapped hole's energy is taken from its orbital, as calculated in the same structure without that carrier.", "At a charge of −1, it has 6 O at 2.12 to 2.21 Å, where Sm had 8 O at 2.37 to 2.56 Å (of which 2 O are now 3.43 Å away), and lies 0.3 Å off the site. At a charge of 0, with one unpaired electron and 86% of the atoms' spin on two O, it has 6 O at 2.02 to 2.22 Å, where Sm had 8 O at 2.37 to 2.56 Å (of which 2 O are now 3.44 to 3.59 Å away), and lies 0.4 Å off the site, and 4 O atoms have moved 0.6 to 0.8 Å off their sites.", "With self-interaction taken out, the study in r²SCAN traps a hole 1.98 eV from the valence-band top, at a charge of 0. Methods can differ by half an eV or more on such a carrier, even on one structure.", "HSE06 often makes so wide a gap too narrow, by a few tenths of an eV or, in the widest, by over 2 eV, so levels may lie further from one edge or both than is given, and one just inside the true gap may be missed.", "The remaining notes are on the crystal's structure and ground state.", "The crystal lies 13 meV per atom above another structure of this formula, one built by analogy with a form of CsPrC₂O₆, in space group P-1."]}, "run_times": {"this_property": ["Our DFT code, r²SCAN single point (20 atoms, 36 k-points): 16 s on 4 vCPUs (Intel Xeon).", "Our DFT code, HSE06 single point with band energies (20 atoms, 18 k-points, bands at 1 k-point): 37 s on 16 vCPUs (AMD EPYC).", "Our DFT code, r²SCAN single point with band energies (20 atoms, 63 k-points, bands at 4 k-points): 33 s on 4 vCPUs (Intel Xeon).", "Our DFT code, r²SCAN DFPT Γ-point phonons, permittivity and Born charges with their ground state (20 atoms, 36 k-points): 3.6 min on 16 vCPUs (AMD EPYC).", "pydefect, finite-size charge corrections, 18 runs: 2 to 6 s each on 4 vCPUs, summing to 56 s.", "Its runs, timed or not, include those on the perfect crystal, and the semilocal search for the defect's structures."]}}